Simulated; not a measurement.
{"title": "A matched pair for the selective deposition of Ru: Ru(tmm)(CO)₃, with BuSH as the inhibitor, on Ru(0001) and on SiOCH", "precursor": "Ru(tmm)(CO)₃ [tricarbonyl(trimethylenemethane)ruthenium]", "inhibitor": "BuSH [butanethiol]", "co-reactant": "H₂ [hydrogen]", "series": ["Selective deposition: each precursor, after BuSH [butanethiol], on two surfaces. The first is bare Ru(0001), and the second is methylated amorphous SiO₂ (a model of SiOCH), with 2.8 Si–CH₃ and 1.4 OH per nm²", "Selective deposition: Ru(tmm)(CO)₃ [tricarbonyl(trimethylenemethane)ruthenium], after each inhibitor, on two surfaces. The first is bare Ru(0001), and the second is methylated amorphous SiO₂ (a model of SiOCH), with 2.8 Si–CH₃ and 1.4 OH per nm²", "Selective deposition: Ru(tmm)(CO)₃ [tricarbonyl(trimethylenemethane)ruthenium], after BuSH [butanethiol], on two surfaces. The first is bare Ru(0001), and the second is each member in turn"], "method": "Plane-wave PAW DFT, on periodic slabs. Learned potentials quenched any glass and proposed the poses and paths, and r²SCAN+rVV10 refined the lowest, so it gives the structures, bond lengths and charges. The other functionals' energies are single points on those structures, with hybrids only where the slab has a gap. A lower pose or path may exist, and only a few sorts of first reaction were searched. On a layer those were up to three sorts at what is left of the surface, and one attack on the inhibitor.", "known_errors": "Such calculations failed our test of whether they predict a measured selectivity. A kinetic rule, which we fixed beforehand, turned their energies into a call of growth on one surface, on the other, or with no selectivity. It was right for 22 of 50 published cases (44%), where always saying “no selectivity” is right for 25. Of the 25 selective cases it got 6 and had 3 backwards, and it called 9 of the other 25 selective. Where all the functionals agreed it was right for 19 of 38. On 24 further cases it got 11, as does that same guess. This tests the slabs, the energies and that rule together, and says nothing of any one energy's accuracy. The simpler comparisons of rates that are given here weren't tested themselves, and neither they nor the methods' agreement should be read as a forecast of whether or where a film grows. Each surface is one small, ideal patch, which is taken to stay as it is. A rate is that of the most reactive site that was found, however scarce, so a face with few such sites can seem as reactive as one with many. Steps, grain boundaries, dirt, later reactions, the precursor's decomposition in the gas and the growth of nuclei are left out, so a ratio of first steps' rates isn't a film's selectivity. This method's transition states missed our check against measurements: r²SCAN+rVV10 put 18 of 19, mostly of small molecules on silicon and metals, lower against the gas than experiments do, and was off by 0.38 eV on average (76% of their mean size, or 3.7 decades in a rate at 250 °C), and rev-vdW-DF2 by 0.30 eV (59%). A second check judged r²SCAN+rVV10's mean errors by pass marks that we fixed beforehand. Its measurements are mostly of small molecules, and its desorptions mostly of weakly bound ones, near 200 K. The 55 free-energy barriers to desorption from metals were 22% off, mostly too high, which passes, but is no better than guessing one value for all (rev-vdW-DF2 was 30% off, mostly too low, and misses). Without Au and Ag r²SCAN+rVV10's error is 32%, which would miss. The 31 on bare oxides and graphite were 18% off, which passes (rev-vdW-DF2 was 29% off, and misses). The 20 prefactors of desorption were 1.5 decades off, mostly too high, which only just passes, but is no better than guessing one value for all. The 16 free-energy barriers to a first reaction on metals were 26% off, mostly too low, which misses (rev-vdW-DF2 was 26% off, mostly too low, and misses). The 14 free-energy barriers to a layer's decomposition on metals were 51% off, mostly too high, which misses, and is no better than guessing one value for all (rev-vdW-DF2 was 50% off, and misses). The worst was four times too high, in a perfect layer that left its fragments no free site, and 3 more layers gave no value. The 10 chances that a precursor reacts at a collision were 4.2 decades off, too high in 8, which misses, and is no better than guessing one value for all (rev-vdW-DF2 was 4.0 decades off, too high in 8, and misses). About half of those references are our estimates from the dose that saturates a face, whereas the calculation is for its best site. The 12 chances that H₂ or CH₄ reacts at a collision with a metal were 1.6 decades off, too high in 12, which passes (rev-vdW-DF2 was 1.0 decades off, too high in 10, and passes). The 43 full layers' densities were 27% off, which misses. On metals the outcome was right for 42 of 43 molecules that react on heating, and 18 of 27 that leave whole, which misses. Another 5 of its slowest cases hadn't ended. No rate was checked for a precursor of Mo, Ru or Hf, on a native oxide, or for any precursor on a layer. The SiOCH slab may not be in its lowest form. ", "definitions": "Energies are electronic ones, in eV, with no zero-point term. A binding energy, a top and a reaction energy count from the surface and the molecule apart, and are negative where they lie lower. A reaction's top is its highest saddle, or what stands in for one, and its products may lie higher still. Its barrier is that top above the whole molecule's bound state, as it's given. No barrier was searched between that state and the gas or a path's start, so the desorption barrier is taken as the binding's size. A reaction's values are those of the site where its path was followed, and its product may lie lower at another. A table of the fastest reaction's rates takes each method's own fastest at each temperature. But on a layer each reaction's way in from the gas was followed too, and gives the top where it's the harder step. A layer's loss counts from the intact layer, with any co-reactant apart. It's that of one of the better-held molecules, so a weaker one may go sooner, and the last ones later. A method that has no value for it is given r²SCAN+rVV10's in the fates. Those and the uptakes are a freshly dosed layer's, before any co-reactant. A star marks what is bound to the surface, and ·H a molecule or ligand that has taken up a hydrogen.", "rates": {"about": "Rates are by transition-state theory, from each named method's energies on r²SCAN+rVV10's structures, with a value for each temperature. The spread is the range of the methods' logarithms. rev-vdW-DF2 and optB88-vdW are close kin, so their agreement shows little. Gases are ideal, with their translation, rigid rotation, symmetry number and spin. Calculated vibrations are r²SCAN+rVV10's harmonic ones, of the whole molecule and of the surface's light atoms that it engages. A small imaginary one counts as real, and any under 50 cm⁻¹ is raised to that. Estimated vibrations come from a rule of ours, which turns a gas's rigid motions into soft vibrations and is fitted to calculated ones, so their prefactors are only typical ones. On 919 calculated states, most of them outside that fit, it misses the free energy's thermal part by 12% on average (about 13-fold in a rate at 280 °C), and by far more with bulky ligands, so it's shifted to match a like calculated state where there is one. For a bulky precursor that is bonded or reacting on an insulator's layer, that shift instead comes from fits of ours to how tightly its structure is held, made on about 4,000 calculated states. With each face left out in turn, they miss those states' thermal part by 5% on average (about threefold in a rate at 250 °C). They're less sure in the most crowded states, and at a top that is no saddle. On a conductor's layer the same fits are used, and are less sure, since they were made on insulators. They're corrected there by half of their mean miss on the clean face, for that precursor or else for others. Every site is taken to cover 0.2 nm², to match the calculated one, to ignore its neighbours and to trap each molecule that strikes it while it's empty. Desorption follows from that by detailed balance. “At once” marks a constant over kT/h, about 10¹³ s⁻¹, where this theory fails and no spread is given. A reaction's rate is how fast an unreacted site is converted for good, if that were its only reaction. A product can fall back until its by-product leaves, or until a further step uses it up, which is assumed to take a second. Only the time that a site spends unreacted is counted, so a rate can exceed that step's. A layer's group that leaves as a molecule counts as lost only once it's in the gas. An H atom that splits off an arriving molecule on a metal is assumed not to return. The rate includes the wait for a molecule, so it can't exceed the collisions, and methods that all reach that limit may still differ on the barrier. Tunnelling, other conformers and a weakly bound molecule's free gliding are left out, so the spread isn't the whole error. These are single steps on an ideal face, and not rates of growth.", "celsius": [150, 250, 350], "pressures_Pa": {"precursor": 10, "inhibitor": 100, "co-reactant": 100}}, "surfaces": {"Ru(0001)": {"is": "bare Ru(0001)", "work_function_eV": {"r²SCAN+rVV10": 5.15}}, "SiOCH": {"is": "methylated amorphous SiO₂ (a model of SiOCH), with 2.8 Si–CH₃ and 1.4 OH per nm²", "note": "This is one patch of 1.5 nm² of one glass, whose sites differ from each other and from other patches'. It has strained small rings, and hollows about 5 Å deep. Its methyls are all on top, where a real low-k film also has them inside, and often pores.", "slab's_band_edges_from_the_vacuum_eV": {"r²SCAN+rVV10": {"highest_filled": -7.73, "lowest_empty": -1.43}, "HSE06-D3(BJ)": {"highest_filled": -8.57, "lowest_empty": -1.24}}}}, "precursor_on_the_clean_surfaces": {"Ru(0001)": {"doubts": ["Some of these results are doubtful; see the notes after them."], "whole_molecule": {"held_by": "10 bonds between its C and the face's Ru, 3 bonds between its Ru and the face's Ru and 1 bond between its O and the face's Ru", "shortest_distances_Å": {"its C to the face's Ru": 2.0, "its Ru to the face's Ru": 2.66, "its O to the face's Ru": 2.19}, "its_most_stretched_bond": "Ru–C, by 61%", "bader_charge_of_the_bound_molecule_e": -1.39, "binding_energy_eV": {"r²SCAN+rVV10": -4.17, "rev-vdW-DF2": -3.54, "optB88-vdW": -3.2, "spread": "0.97 eV (23%)"}, "vibrations": "calculated", "desorption": {"log10_prefactor_per_second_at_250_C": 18.9, "log10_rate_constant_per_second": {"r²SCAN+rVV10": [-32.3, -22.5, -15.8], "rev-vdW-DF2": [-24.7, -16.3, -10.7], "optB88-vdW": [-20.7, -13.1, -8.0], "spread": [11.6, 9.4, 7.8]}}}, "fastest_reaction_by_r²SCAN+rVV10_at_250_C": {"equation": "Ru(tmm)(CO)₃ → C₇H₅O₃Ru* + H*, by C–H scission", "doubts": ["Its top is the highest structure on the lowest way through all that DFT's search calculated, and may be no true saddle.", "Some of these results are doubtful; see the notes after them."], "sort": "scission of one of its C–H bonds", "lengths_at_its_top_Å": {"C–H, parting": 1.57}, "bader_charge_of_the_gas's_atoms_at_its_end_e": -1.74, "reaction_energy_eV": {"r²SCAN+rVV10": -4.55, "rev-vdW-DF2": -3.88, "optB88-vdW": -3.49, "spread": "1.06 eV (23%)"}, "vibrations": "calculated", "log10_prefactor_per_second_at_250_C": 13.1, "notes_on_the_results": {"doubts": ["An approximate top stands in for its transition state, so its rate is rough."]}}, "other_reactions": [{"equation": "Ru(tmm)(CO)₃ → Ru(tmm)(CO)₂* + CO*", "doubts": ["Some of these results are doubtful; see the notes after them."], "r²SCAN+rVV10": {"reaction_energy_eV": -4.26}, "notes_on_the_results": {"doubts": ["At 250 °C its product mostly falls back.", "Its top has no imaginary vibration among the atoms that were moved, so it's very flat, or needs more of the face to move.", "Its reaction energy is that of a lower form of the product, to which no way was calculated."]}}], "notes_on_the_results": {"doubts": ["The bound molecule has a bond far longer than in the gas (Ru–C, by 61%), so it's only loosely called whole. Its binding, and the barriers that count from it, are those of a molecule that has already opened or partly come apart."]}}, "SiOCH": {"cell": "1.45 nm², 109 atoms before the gas, 1×1 k-points and 540 eV", "whole_molecule": {"held_by": "1 hydrogen bond between its O and the face's H", "shortest_distances_Å": {"its O to the face's H": 2.1}, "bader_charge_of_the_bound_molecule_e": 0.0, "binding_energy_eV": {"r²SCAN+rVV10": -0.62, "rev-vdW-DF2": -0.55, "optB88-vdW": -0.78, "HSE06-D3(BJ)": -0.7, "ωB97M-V": -0.64, "spread": "0.23 eV (37%)"}, "vibrations": "calculated", "desorption": {"log10_prefactor_per_second_at_250_C": 17.4, "log10_rate_constant_per_second": {"r²SCAN+rVV10": [11.4, 12.6, "at once"], "rev-vdW-DF2": [12.3, "at once", "at once"], "optB88-vdW": [9.5, 11.0, 12.0], "HSE06-D3(BJ)": [10.5, 11.8, 12.7], "ωB97M-V": [11.2, 12.4, "at once"], "spread": [2.8, null, null]}}}, "fastest_reaction_by_r²SCAN+rVV10_at_250_C": {"equation": "O–H* + Ru(tmm)(CO)₃ → O–Ru(CO)₃(tmm·H)*", "doubts": ["Some of these results are doubtful; see the notes after them."], "sort": "addition of the face's O–H to its tmm ligand and its Ru", "lengths_at_its_top_Å": {"O–H, parting": 0.99, "H–C, forming": 1.87, "Ru–O, forming": 2.7}, "bader_charge_of_the_gas's_atoms_at_its_end_e": 0.73, "reaction_energy_eV": {"r²SCAN+rVV10": -0.94, "rev-vdW-DF2": -0.77, "optB88-vdW": -1.09, "HSE06-D3(BJ)": -0.95, "ωB97M-V": -1.05, "spread": "0.32 eV (34%)"}, "vibrations": "calculated", "log10_prefactor_per_second_at_250_C": 13.0, "notes_on_the_results": {"doubts": ["By r²SCAN+rVV10 at 250 °C its product mostly falls back, so its rate rests on the assumed further step, and would be higher if that is quicker.", "Its saddle is very loose, or another motion's.", "Its reaction energy is that of a lower form of the product, to which no way was calculated."]}}, "other_reactions": [{"equation": "Ru(tmm)(CO)₃ → Ru(tmm)(CO)₂* + CO", "r²SCAN+rVV10": {"reaction_energy_with_the_by_product_in_the_gas_eV": 1.17}}]}}, "inhibitor_on_the_clean_surfaces": {"Ru(0001)": {"whole_molecule": {"held_by": "2 bonds between its S and the face's Ru", "shortest_distances_Å": {"its S to the face's Ru": 2.3}, "bader_charge_of_the_bound_molecule_e": -0.01, "binding_energy_eV": {"r²SCAN+rVV10": -2.08, "rev-vdW-DF2": -1.77, "optB88-vdW": -1.71, "spread": "0.37 eV (18%)"}, "vibrations": "calculated", "desorption": {"log10_prefactor_per_second_at_250_C": 18.3, "log10_rate_constant_per_second": {"r²SCAN+rVV10": [-5.8, -1.2, 1.9], "rev-vdW-DF2": [-2.1, 1.8, 4.5], "optB88-vdW": [-1.4, 2.4, 4.9], "spread": [4.4, 3.6, 3.0]}}}, "fastest_reaction_by_r²SCAN+rVV10_at_250_C": {"equation": "BuSH → SBu* + H*, by S–H scission", "sort": "scission of its S–H bond", "lengths_at_its_top_Å": {"S–H, parting": 1.4}, "bader_charge_of_the_gas's_atoms_at_its_end_e": -0.54, "reaction_energy_eV": {"r²SCAN+rVV10": -3.55, "rev-vdW-DF2": -3.14, "optB88-vdW": -3.02, "spread": "0.53 eV (15%)"}, "vibrations": "calculated", "log10_prefactor_per_second_at_250_C": 12.3}, "other_reactions": [{"equation": "BuSH → C₄H₉S* + H*, by C–H scission", "doubts": ["Some of these results are doubtful; see the notes after them."], "r²SCAN+rVV10": {"reaction_energy_eV": -2.51}, "notes_on_the_results": {"doubts": ["Its reaction energy is that of a lower form of the product, to which no way was calculated."]}}]}, "SiOCH": {"cell": "1.45 nm², 109 atoms before the gas, 1×1 k-points and 540 eV", "whole_molecule": {"held_by": "1 hydrogen bond between its S and the face's H and 1 hydrogen bond between its H and the face's O", "shortest_distances_Å": {"its S to the face's H": 2.22, "its H to the face's O": 2.27}, "bader_charge_of_the_bound_molecule_e": 0.06, "binding_energy_eV": {"r²SCAN+rVV10": -0.76, "rev-vdW-DF2": -0.75, "optB88-vdW": -0.96, "HSE06-D3(BJ)": -0.87, "ωB97M-V": -0.77, "spread": "0.21 eV (28%)"}, "vibrations": "calculated", "desorption": {"log10_prefactor_per_second_at_250_C": 16.9, "log10_rate_constant_per_second": {"r²SCAN+rVV10": [9.3, 10.8, 11.7], "rev-vdW-DF2": [9.4, 10.8, 11.8], "optB88-vdW": [6.8, 8.8, 10.1], "HSE06-D3(BJ)": [7.9, 9.6, 10.8], "ωB97M-V": [9.1, 10.6, 11.6], "spread": [2.6, 2.0, 1.7]}}}, "fastest_reaction_by_r²SCAN+rVV10_at_250_C": {"equation": "OH* + BuSH → SBu* + H₂O", "sort": "condensation of its S–H with the face's O–H group", "lengths_at_its_top_Å": {"S–H, parting": 1.76, "Si–O, parting": 1.8, "H–O, forming": 1.11, "Si–S, forming": 2.4}, "reaction_energy_with_the_by_product_in_the_gas_eV": {"r²SCAN+rVV10": 0.29, "rev-vdW-DF2": 0.25, "optB88-vdW": 0.14, "HSE06-D3(BJ)": 0.13, "ωB97M-V": 0.24, "spread": "0.16 eV (55%)"}, "desorption_barrier_of_the_by_product_eV": {"r²SCAN+rVV10": 0.32, "rev-vdW-DF2": 0.26, "optB88-vdW": 0.31, "HSE06-D3(BJ)": 0.26, "ωB97M-V": 0.28, "spread": "0.06 eV (19%)"}, "vibrations": "calculated and estimated", "log10_prefactor_per_second_at_250_C": 11.5}, "other_reactions": [{"equation": "BuSH → SBu* + H*, by S–H scission, opening one of the face's Si–O bonds", "r²SCAN+rVV10": {"reaction_energy_eV": -0.4}, "notes_on_the_results": {"doubts": ["At 250 °C its product mostly falls back."]}}]}}, "inhibitor_layers": {"Ru(0001)": {"form": "a layer of C₄H₉S from BuSH, held by S–Ru bonds (BuSH → C₄H₉S* + ½ H₂)", "molecules_in_the_cell": 9, "molecules_per_nm2": 5.7, "height_Å": 7.7, "bonds_to_the_face": {"S–Ru": {"for_each_molecule": 2.8, "mean_Å": 2.37}}, "share_of_the_face_hidden_from_above": 0.99, "widest_opening_from_above_Å": 0.2, "widest_opening_with_one_missing_Å": 2.3, "energy_of_adding_the_first_eV": {"r²SCAN+rVV10": -2.93, "rev-vdW-DF2": -2.64, "optB88-vdW": -2.6, "spread": "0.33 eV (11%)"}, "loss_by_heat": {"equation": "C₄H₉S* → C₄H₉* + S*", "doubts": ["Some of these results are doubtful; see the notes after them."], "reaction_energy_eV": {"r²SCAN+rVV10": 0.16, "rev-vdW-DF2": 0.11, "optB88-vdW": 0.09, "spread": "0.07 eV (44%)"}, "vibrations": "calculated and estimated", "log10_rate_of_crossing_its_top_per_molecule_per_second": {"r²SCAN+rVV10": [4.7, 6.3, 7.4], "rev-vdW-DF2": [5.4, 6.8, 7.8], "optB88-vdW": [5.0, 6.5, 7.6], "spread": [0.7, 0.5, 0.4]}, "notes_on_the_results": {"doubts": ["By r²SCAN+rVV10 at 250 °C its product mostly falls back, so its rate of crossing is an upper limit on its decomposing by this path.", "In C₄H₉S* → C₄H₉* + S* nothing was followed to the gas. Its products were reached by no joined path, and may still lie far above their lowest places. So the molecule may decompose nearly as fast as it crosses that top.", "Its reaction energy is that of a lower form of the product, to which no way was calculated.", "The layer is crowded, in that its weakest molecule gains 1.0 eV less than a lone one in r²SCAN+rVV10. Any one molecule's loss can relieve that, so a fast loss may only thin the layer.", "Some states of C₄H₉S* → C₄H₈ + SH* were found at another of the layer's molecules than its first path, so the atoms that are listed for those may be a bystander's."]}}, "loss_by_H₂": {"equation": "C₄H₉S* + H₂ → BuSH + H*", "doubts": ["Some of these results are doubtful; see the notes after them."], "note": "In r²SCAN+rVV10 its top is crossed far faster than this, and the rate is set by the escape of what leaves.", "reaction_energy_with_the_by_product_adsorbed_eV": {"r²SCAN+rVV10": 0.46, "rev-vdW-DF2": 0.58, "optB88-vdW": 0.65, "spread": "0.19 eV (41%)"}, "reaction_energy_with_the_by_product_in_the_gas_eV": {"r²SCAN+rVV10": 1.57, "rev-vdW-DF2": 1.49, "optB88-vdW": 1.74, "spread": "0.25 eV (16%)"}, "vibrations": "calculated", "log10_rate_per_molecule_per_second": {"r²SCAN+rVV10": [-9.5, -5.2, -2.9], "rev-vdW-DF2": [-7.8, -4.5, -2.4], "optB88-vdW": [-10.8, -6.9, -4.3], "spread": [3.0, 2.4, 1.9]}, "notes_on_the_results": {"doubts": ["Another proposed path, which might be lower, came to nothing in DFT.", "A stretch of its way has no located saddle, and a higher one may lie there.", "Its saddle is very loose, or another motion's.", "This is of H₂'s binding. No bound state of the whole molecule was found.", "The layer is crowded, in that its weakest molecule gains 1.0 eV less than a lone one in r²SCAN+rVV10. Any one molecule's loss can relieve that, so a fast loss may only thin the layer."]}}}, "SiOCH": {"no_layer": "No layer was built, since by r²SCAN+rVV10 the whole molecule leaves within a second even at 100 °C, and no reaction that was found would leave a lasting product within an hour at 1 kPa and up to 400 °C."}}, "precursor_on_a_full_layer": {"Ru(0001)": {"note": "These take the layer as given, though r²SCAN+rVV10 doesn't show it to stay at 150 or 250 or 350 °C.", "whole_molecule": {"held_by": "no bond or hydrogen bond, going by distances", "shortest_distances_Å": {"its C to an inhibitor's H": 2.79}, "height_of_its_Ru_above_the_undisturbed_layer's_highest_heavy_atom_Å": 3.1, "bader_charge_of_the_bound_molecule_e": -0.01, "binding_energy_eV": {"r²SCAN+rVV10": -0.4, "rev-vdW-DF2": -0.31, "optB88-vdW": -0.5, "spread": "0.19 eV (48%)"}, "vibrations": "estimated", "desorption": {"log10_rate_constant_per_second": {"r²SCAN+rVV10": ["at once", "at once", "at once"], "rev-vdW-DF2": ["at once", "at once", "at once"], "optB88-vdW": [12.9, "at once", "at once"]}}}}}, "precursor_on_a_layer_with_one_molecule_missing": {"Ru(0001)": {"note": "These take the layer as given, though r²SCAN+rVV10 doesn't show it to stay at 150 or 250 or 350 °C.", "not_searched": ["The products of scission of its Ru–CO bond didn't keep their bonds as DFT relaxed them."], "whole_molecule": {"held_by": "no bond or hydrogen bond, going by distances", "shortest_distances_Å": {"its H to an inhibitor's H": 2.17}, "height_of_its_Ru_above_the_undisturbed_layer's_highest_heavy_atom_Å": 2.1, "bader_charge_of_the_bound_molecule_e": -0.01, "binding_energy_eV": {"r²SCAN+rVV10": -0.52, "rev-vdW-DF2": -0.46, "optB88-vdW": -0.69, "spread": "0.23 eV (44%)"}, "vibrations": "estimated", "desorption": {"log10_rate_constant_per_second": {"r²SCAN+rVV10": [12.7, "at once", "at once"], "rev-vdW-DF2": ["at once", "at once", "at once"], "optB88-vdW": [10.6, 12.0, 12.8]}}}, "fastest_reaction_by_r²SCAN+rVV10_at_250_C": {"equation": "Ru(tmm)(CO)₃ → C₇H₅O₃Ru* + H*, by C–H scission", "doubts": ["Some of these results are doubtful; see the notes after them."], "sort": "scission of one of its C–H bonds", "lengths_at_its_top_Å": {"C–H, parting": 1.51}, "reaction_energy_eV": {"r²SCAN+rVV10": -0.26, "rev-vdW-DF2": 0.15, "optB88-vdW": -0.02, "spread": "0.41 eV (158%)"}, "vibrations": "estimated", "log10_prefactor_per_second_at_250_C": 11.2, "notes_on_the_results": {"doubts": ["By r²SCAN+rVV10 at 250 °C its H could return within a second, so its rate holds only if that H is carried off.", "Its saddle wasn't followed down to the reactants and the products."]}}, "other_reactions": [{"doubts": ["Some of these results are doubtful; see the notes after them."], "r²SCAN+rVV10": {"reaction_energy_with_the_by_product_in_the_gas_eV": 0.19}, "notes_on_the_results": {"doubts": ["Its top is a constrained structure, and no saddle.", "Its top is a structure with its bonds held at the far end of the learned potential's path, which was still rising there.", "The path was still rising at its top, so the true one may be higher, unless that rise was only the springs' strain.", "In the learned potential its products didn't keep the equation's bonds while they lay together on the surface, so only their energy apart is given.", "Other bonds changed too, or an inhibitor was pushed up, and the energies include that."]}}]}}, "comparison": {"about": "These are calculated steps on ideal slabs, and no forecast of whether or where a film grows, even where the methods agree. A rule that we built on such steps called 22 of 50 published cases of selective deposition rightly (44%), where always saying “no selectivity” gets 25. What follows comes from the same states as the rates above. The precursor's uptake is how often an empty site gains it for at least a second. Where the bound molecule stays that long, every collision is assumed to count, less any that a calculated saddle before that state turns back. Otherwise it's the collisions times the chance of its likeliest reaction that leaves its central atom there. It has a range where a product can fall back or carry that atom off, or where the whole molecule, if it ignored its neighbours, would fill most sites but leaves within a second, as the further step that uses that state up takes a second or no time. Where r²SCAN+rVV10 has a by-product leave within that second, its calculated exit is the further step, and gives no range. By our own criterion the inhibitor stays where a lone molecule takes the layer's form within 100 s at 100 Pa, and then can't return to the gas within a second. A form that loses an H to a metal, or an acidic one to a bare metallic nitride's N or a metal's adsorbed O (whose hop to the metal is assumed), stays instead unless it's over 0.2 eV uphill in free energy, with that H adsorbed or gone as H₂ at 0.1 Pa, and always where we lack the H's energy. The layer is then taken to be complete, unless heat removes one of its molecules, or takes one over the top of a scission on a metal (other than a β hydrogen's), within a second, which may only thin it, and the precursor then has no rate. Nor has it where a form that wouldn't last crosses such a top, or loses one of two fragments other than H, sooner than it returns to the gas. Otherwise, where no form stays the surface is taken to be clean, though a few molecules may still break there, and where only another form does, whose layer wasn't calculated, the precursor has no rate. A layer is full by our own cut-off on what a further molecule gains, and a missing molecule's site is as it was before the inhibitor came. Further bonds, cross-links and reactions of a molecule's leftover ligands are left out, and only a few sorts of loss were searched. A form that has given off a by-product is assumed not to return, though on a hydroxylated oxide it might, by taking a neighbouring OH's proton.", "the_inhibitor's_fate": {"Ru(0001)": {"r²SCAN+rVV10": ["thins or decomposes", "thins or decomposes", "thins or decomposes"], "rev-vdW-DF2": ["thins or decomposes", "thins or decomposes", "thins or decomposes"], "optB88-vdW": ["thins or decomposes", "thins or decomposes", "thins or decomposes"]}, "SiOCH": {"r²SCAN+rVV10": ["reacts too slowly to stay", "reacts too slowly to stay", "reacts too slowly to stay"], "rev-vdW-DF2": ["reacts too slowly to stay", "reacts too slowly to stay", "reacts too slowly to stay"], "optB88-vdW": ["reacts too slowly to stay", "reacts too slowly to stay", "reacts too slowly to stay"], "HSE06-D3(BJ)": ["reacts too slowly to stay", "reacts too slowly to stay", "reacts too slowly to stay"], "ωB97M-V": ["reacts too slowly to stay", "reacts too slowly to stay", "reacts too slowly to stay"]}}, "log10_of_the_precursor's_uptake_on_Ru(0001)_over_that_on_SiOCH": {"without the inhibitor": {"r²SCAN+rVV10": [11.0, 10.3, "8.9 to 11.4"], "rev-vdW-DF2": [11.2, "9.9 to 11.8", "9.0 to 12.7"], "optB88-vdW": [8.2, "7.5 to 8.8", "7.0 to 10.2"], "spread": [3.0, 3.0, 2.5]}}, "at_250_C": {"the inhibitor": "By r²SCAN+rVV10, on Ru(0001) the inhibitor thins or decomposes, and on SiOCH it reacts too slowly to stay. On Ru(0001) heat breaks up a better-held molecule of the layer in very roughly 10^-6 s (C₄H₉S* → C₄H₉* + S*, +0.2 eV), though its fragments may rejoin. What that leaves can differ from the calculated gap.", "without the inhibitor": "By r²SCAN+rVV10, on Ru(0001) the precursor binds by 4.2 eV and stays, and is assumed to be taken up at every collision, which is an upper limit, as any barrier on its way in is left out. On Ru(0001) its bound state already has a bond far longer than in the gas, and so is partly reacted. On SiOCH the precursor is taken up by reacting (O–H* + Ru(tmm)(CO)₃ → O–Ru(CO)₃(tmm·H)*), at about 10^-6 s⁻¹. On SiOCH that reaction may have an easier way than the one that is given, so the rate may be too low. Its calculated uptake is at least tenfold faster on Ru(0001) by all 3 methods."}}, "run_times": {"about": "Measured hours of all the calculations that this pair draws on, most of which other records share. A card is a GPU.", "programs": ["dft", "dft", "PET-MAD-S 1.6.0", "dft-python", "simple-dftd3 1.7"], "r²SCAN+rVV10": {"core_hours": 2055.77}, "rev-vdW-DF2": {"core_hours": 301.98}, "optB88-vdW": {"core_hours": 304.17}, "HSE06-D3(BJ)": {"core_hours": 1.93, "card_hours": 0.08}, "ωB97M-V": {"core_hours": 4.57, "card_hours": 0.16}, "searches, and other runs": {"core_hours": 932.57, "card_hours": 0.25}}}